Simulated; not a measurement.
{"formula": "CsSc(SeO3)2", "space_group": "Pnma", "property": "elastic stiffness", "method": {"name": "r²SCAN, from the stresses under small strains with the atoms relaxed, at 0 K", "program": "dft", "known_error": "In our tests of r²SCAN on semiconductors and insulators without moments, the bulk modulus was typically 6% from the measured one (167 crystals), and the shear modulus 4%, mostly too high (57)."}, "notes": ["The remaining notes are on the crystal's structure and ground state.", "The gap in r²SCAN is typically 20 to 30% too narrow, by our tests."], "caution": "Some of these results are doubtful; see the notes after them.", "values": {"bulk_modulus_GPa": null, "shear_modulus_GPa": null, "young_modulus_GPa": null, "poisson_ratio": null, "elastically_stable": null, "elastic_constants_GPa": null, "density_g_per_cm3": 4.12}, "structure": {"cell": {"a": 17.629, "b": 5.629, "c": 7.015}, "sites": [["Cs", "4c", 0.1064, 0.25, 0.1299], ["Sc", "4c", 0.3705, 0.25, 0.1465], ["Se", "4c", 0.0314, 0.25, 0.6091], ["Se", "4c", 0.2505, 0.25, 0.5844], ["O", "4c", 0.315, 0.25, 0.405], ["O", "4c", 0.4348, 0.25, 0.8848], ["O", "8d", 0.0524, 0.0139, 0.7518], ["O", "8d", 0.1953, 0.0164, 0.5209]], "relaxed_in": "r²SCAN", "starting_structure": "a measured one from the Crystallography Open Database"}, "ground_state": {"method": "r²SCAN", "program": "dft", "energy_above_hull_meV_per_atom": 0, "magnetic_order": "none"}, "notes_on_the_results": {"notes": ["A strain of about 1% moves atoms by up to 0.17 Å, too far for the stresses to be taken as linear in it, so there are no reliable elastic constants. The crystal is very soft along that motion, or unstable. Atoms of the site O1, counting that element's sites in the structure's order, move furthest, one of them roughly along [102], under the strain ε₂ = +1%, ε₅ = −1.5% (x along a and y in the plane of a and b).", "A linear fit to the stresses all the same gives, in GPa, C₁₁ = 46.8, C₁₂ = 28.4, C₁₃ = 9.7, C₂₂ = 132, C₂₃ = 13.2, C₃₃ = 37.4, C₄₄ = 13.7, C₅₅ = 7.3, C₆₆ = 44.7 (atoms relaxed under strains of about 1%, x along a and y in the plane of a and b). Hill's mean of those gives a bulk modulus of 30.3 GPa and a shear modulus of 19.6 GPa. These numbers may be far off, and don't count as results."]}, "run_times": {"this_property": ["r²SCAN relaxation in a fixed cell for the elastic constants, 6 runs (40 atoms, 24 k-points): from 28 s to 71 s (both of those: 6 steps) on 16 vCPUs, summing to 4.5 min."]}}